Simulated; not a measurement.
{"formula": "C6H12BNO6", "space_group": "C222_1", "property": "band gap", "method": {"name": "HSE06, without phonons or spin–orbit coupling, but for the values that name the coupling", "program": "dft", "known_error": "In our tests on crystals of molecules or rare-gas atoms, HSE06's gap was 2 to 4.6 eV narrower than our G₀W₀'s and 3.8 narrower than one measured band gap, though 0.3 above one edge of absorption."}, "notes": ["Coordinates of k are in the reciprocal axes of the conventional cell."], "structure": {"cell": {"a": 9.463, "b": 11.623, "c": 8.174}, "sites": [["C", "8c", 0.1493, 0.1555, 0.1101], ["C", "8c", 0.1756, 0.2167, 0.9487], ["C", "8c", 0.2216, 0.1326, 0.8171], ["H", "8c", 0.01, 0.43, 0.974], ["H", "8c", 0.072, 0.0864, 0.095], ["H", "8c", 0.1067, 0.2169, 0.1977], ["H", "8c", 0.1306, 0.4801, 0.1023], ["H", "8c", 0.2473, 0.1191, 0.1577], ["H", "8c", 0.2423, 0.2177, 0.4641], ["B", "4b", 0, 0.7992, 0.25], ["O", "8c", 0.0504, 0.2673, 0.8855], ["O", "8c", 0.1225, 0.1227, 0.7061], ["O", "8c", 0.1663, 0.4195, 0.3125], ["N", "4a", 0.5715, 0, 0]], "relaxed_in": "r²SCAN+rVV10", "starting_structure": "a measured one from the Crystallography Open Database"}, "values": {"band_gap_eV": 6.65, "gap_type": "direct", "valence_top_at": "zone-boundary point k = (0, 1, 0)", "conduction_bottom_at": "zone-boundary point k = (0, 1, 0)", "least_direct_gap_eV": 6.65, "band_gap_with_spin_orbit_eV": 6.65}, "ground_state": {"method": "r²SCAN+rVV10", "program": "dft", "energy_above_hull_meV_per_atom": 119, "band_gap_eV": 5.3, "magnetic_order": "none"}, "notes_on_the_results": {"notes": ["Spin–orbit coupling doesn't change the gap in r²SCAN on this structure, and so is taken not to change HSE06's.", "The remaining notes are on the crystal's structure and ground state.", "Its volume ends 6% smaller than in the measured structure from which it began. The calculation leaves out thermal and zero-point expansion."]}, "run_times": {"this_property": ["HSE06 single point with band energies (52 atoms, 3×3×3 k-mesh, bands at 6 k-points): 30 s on 16 vCPUs (AMD EPYC).", "r²SCAN single point (52 atoms, 3×3×3 k-mesh): 34 s on 4 vCPUs (Intel Xeon).", "r²SCAN single point (52 atoms, 96 k-points): 9 s on 16 vCPUs (AMD EPYC).", "r²SCAN single point with band energies, 2 runs (52 atoms, 3×3×3 k-mesh): 7 s (bands at 15 k-points) and 12 s (bands at 32 k-points) on 16 vCPUs (AMD EPYC).", "r²SCAN+SOC single point with band energies (52 atoms, 3×3×3 k-mesh, with a search for the band edges over many further k-points): 55 s on 16 vCPUs (AMD EPYC).", "Together these used 32 vCPU-minutes.", "Of these, the runs added for a study of the band edges with spin–orbit coupling (methods run: r²SCAN, r²SCAN+SOC) used 24 vCPU-minutes.", "A calculation may also rest on runs that weren't added for it."]}}